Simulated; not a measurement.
{"formula": "C20H28N6O6S2", "space_group": "P-1", "property": "refractive index and optical absorption", "method": {"name": "r²SCAN+rVV10 by independent particles, moved to HSE06's gap, without excitons, local fields, phonons or spin–orbit coupling", "program": "dft", "known_error": "In our tests on three crystals of molecules or rare-gas atoms the refractive index was 6 to 9% too high, partly because their relaxed cells are denser than the measured ones."}, "notes": ["Local fields, which are strong in a molecule or a molecular ion, would lower the index most along its bonds, and can halve the birefringence, though they hardly changed a carbonate's.", "The onsets rest on HSE06's gap, which is too narrow in such crystals, and leave out excitons, which lower a real edge and so take back much of that error, or reverse it. In our two tests, that gap lay 0.3 and 0.4 eV above the measured edge of absorption.", "Coordinates of k are in the reciprocal axes of the conventional cell.", "The remaining notes are on the crystal's structure and ground state.", "In a crystal of molecules, the gap in r²SCAN+rVV10 was typically 35 to 45% narrower than by G₀W₀ in our tests."], "values": {"refractive_index_at_long_wavelengths": 1.73, "electronic_permittivity": 2.99, "refractive_index_at_589_nm": 1.78, "refractive_index_at_589_nm_by_polarisation": {"at 16° from b": 1.6, "at 41° from a": 1.79, "at 25° from c": 1.93}, "birefringence_at_long_wavelengths": 0.273, "birefringence_at_589_nm": 0.328, "abbe_number": 20, "onset_of_direct_absorption_at_1_per_μm_eV": 3.82, "onset_above_band_gap_eV": 0.01, "onset_of_direct_absorption_at_10_per_μm_eV": 4.23, "direct_absorption_at_589_nm_per_μm": 0, "efficiency_of_an_ideal_solar_cell_0.5_μm_thick_by_direct_absorption_percent": 0.2}, "structure": {"cell": {"a": 7.174, "b": 7.343, "c": 12.909, "alpha": 89.42, "beta": 76.32, "gamma": 62.42}, "sites": [["C", "2i", 0.0322, 0.2475, 0.3933], ["C", "2i", 0.2381, 0.5619, 0.9675], ["C", "2i", 0.283, 0.0388, 0.8299], ["C", "2i", 0.2898, 0.0285, 0.0249], ["C", "2i", 0.3012, 0.5332, 0.8576], ["C", "2i", 0.3276, 0.56, 0.1406], ["C", "2i", 0.3898, 0.5298, 0.0275], ["C", "2i", 0.3943, 0.0182, 0.9175], ["C", "2i", 0.3929, 0.0109, 0.1059], ["C", "2i", 0.4786, 0.5317, 0.196], ["H", "2i", -0.011, 0.4652, 0.6062], ["H", "2i", -0.006, 1.0172, 0.6135], ["H", "2i", 0.07, 0.6104, 1.01], ["H", "2i", 0.1189, 0.0583, 0.8617], ["H", "2i", 0.1248, 0.0493, 0.0455], ["H", "2i", 0.1595, 0.6096, 0.1835], ["H", "2i", 0.1843, 0.5574, 0.8118], ["H", "2i", 0.2283, 0.4709, 0.6084], ["H", "2i", 0.2288, 0.7862, 0.6162], ["H", "2i", 0.2719, 0.1712, 0.7868], ["H", "2i", 0.3208, -0.0041, 0.3938], ["H", "2i", 0.3187, 0.2344, 0.4], ["H", "2i", 0.3074, 0.0182, 0.1885], ["H", "2i", 0.3734, 0.9021, 0.7706], ["O", "2i", 0.1584, 0.6922, 0.3679], ["O", "2i", 0.483, 0.3793, 0.3789], ["O", "2i", 0.4938, 0.7047, 0.3651], ["N", "2i", 0.0685, 0.5485, 0.6089], ["N", "2i", 0.0695, 0.8615, 0.6154], ["N", "2i", 0.2354, 0.153, 0.4035], ["S", "2i", 0.3967, 0.581, 0.3376]], "relaxed_in": "r²SCAN+rVV10", "starting_structure": "a measured one from the Crystallography Open Database"}, "ground_state": {"method": "r²SCAN+rVV10", "program": "dft", "energy_above_hull_meV_per_atom": 130, "magnetic_order": "none"}, "notes_on_the_results": {"notes": ["Every transition is moved up by 0.70 eV, which makes the least direct gap 3.82 eV, as in HSE06. That is also its band gap, to within 0.02 eV.", "The transition across r²SCAN+rVV10's least direct gap, at the zone-boundary point k = (0, 0.5, −0.5), is weak: its Kane energy 2|p|²/m is 0.22 eV, as a mean over polarisations. The first transition at that point whose mean Kane energy is 1 eV or more lies 1.05 eV higher.", "Some polarisation reaches 1 per μm at 3.82 eV, and each has done so by 5.02 eV. But they don't all reach it at once until 5.71 eV.", "Up to 11 eV, the mean ε₂, smoothed by 0.1 eV, has 5 peaks, of which the lowest in energy and the most prominent are 1.5 at 4.3 eV, 6.6 at 4.9 eV, 2.5 at 5.5 eV and 3.2 at 7.4 eV."]}, "run_times": {"this_property": ["HSE06 single point with band energies (62 atoms, 12 k-points, bands at 7 k-points): 24 s on 16 vCPUs (Intel Xeon).", "r²SCAN+rVV10 single point with independent-particle optics (62 atoms, 32 k-points, 238 bands, k·p interpolation between the k-points): 92 s on 16 vCPUs (Intel Xeon).", "r²SCAN+rVV10 single point with independent-particle optics (62 atoms, 32 k-points, 1 k-point for the optics, 86 empty bands): 56 s on 16 vCPUs (Intel Xeon).", "Together these used 46 vCPU-minutes."]}}